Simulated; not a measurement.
{"material": "amorphous Si₆₂B₂₇Ca₁₁ oxynitride with 19% N", "nominal_atomic_percent": {"B": 10.37, "Ca": 4.23, "N": 11.7, "O": 49.88, "Si": 23.82}, "how_its_cells_were_made": "The learned potential PET-MAD-S 1.6 cooled 6 melts of about 99 atoms (starting temperature 4000 to 4300 K) at 110 to 120 K/ps, with its pressure corrected to DFT's, to 45% of their starting temperature, and then to 300 K in a few ps. VASP, in r²SCAN+rVV10 without spin, then relaxed each glass's atoms and volume at 0 K. Springs kept the hot anions from pairing. So fast a quench leaves more disorder than a real glass has, and the composition may really crystallise or unmix.", "cell": "Number 1 of 6. One cell's values scatter about the glass's.", "atoms_in_the_cell": {"B": 10, "Ca": 4, "N": 12, "O": 49, "Si": 24}, "structure": {"method": "A learned potential's quench, last relaxed in r²SCAN+rVV10 by our DFT code.", "cubic_cell_side_angstrom": 10.845, "positions_angstrom": {"B": [[2.13, 7.67, 8.66], [6.64, 8.53, 6.78], [3.36, 9.28, 10.08], [7.21, 4.35, 7.02], [0.63, 10.62, 3.46], [2.78, 3.61, 5.43], [9.09, 4.33, 4.1], [10.17, 0.01, 9.63], [10.83, 8.65, 2.06], [6.1, 3.66, 9.22]], "Ca": [[0.75, 3.01, 7.42], [7.5, 4.45, 1.3], [0.26, 9.48, 7.14], [4.08, 0.66, 8.14]], "N": [[7.03, 9.72, 10.16], [2.86, 4.32, 6.58], [7.22, 2.96, 6.44], [3.27, 6.89, 8.22], [10.16, 5.18, 7.32], [8.16, 7.92, 3.57], [3.52, 1.61, 2.26], [6.31, 7.69, 1.22], [9.45, 7.71, 6.11], [3.12, 10.73, 10.63], [5.91, 3.94, 10.58], [9.18, 6.05, 1.68]], "O": [[9.52, 10.01, 4.92], [2.46, 10.37, 6.83], [7.1, 0.33, 7.71], [6.79, 4.51, 8.31], [4.34, 9.32, 8.9], [5.82, 7.24, 9.47], [10.27, 1.22, 6.41], [7.35, 1.4, 0.37], [7.46, 8.62, 7.89], [5.75, 9.15, 3.42], [9.43, 5.65, 4.37], [2.29, 1.8, 8.78], [0.86, 7.38, 8.12], [1.45, 10.28, 4.45], [9.7, 0.75, 10.64], [0.3, 9.99, 2.34], [1.5, 4.93, 8.75], [3.37, 9.87, 2.5], [3.99, 4.49, 9.05], [4.24, 5.9, 0.58], [10.51, 6.09, 10.06], [8.47, 2.22, 8.89], [0.65, 10.81, 9.36], [3.8, 0.76, 4.89], [1.54, 2.82, 5.19], [10.47, 8.29, 0.8], [8.36, 7.37, 10.28], [7.71, 9.95, 1.88], [3.58, 8.93, 4.89], [9.11, 3.35, 0.41], [10.8, 1.09, 3.74], [8.22, 1.35, 4.53], [7.09, 9.11, 5.65], [7.68, 5.42, 6.31], [9.38, 10.16, 8.72], [5.43, 7.94, 6.91], [5.84, 2.35, 8.65], [10.77, 7.76, 3.12], [2.15, 8.7, 9.52], [3.14, 3.71, 0.58], [5.4, 0.01, 1.2], [7.8, 3.91, 3.9], [4.03, 7.36, 2.68], [10.07, 3.42, 4.17], [5.84, 2.14, 3.96], [1.41, 1.75, 0.49], [3.68, 3.37, 4.4], [1.33, 3.22, 2.57], [3.9, 8.47, 0.28]], "Si": [[4.21, 1.95, 3.83], [9.66, 6.89, 0.32], [2.85, 10.32, 5.3], [9.61, 0.76, 5.07], [9.2, 6.09, 6.34], [9.4, 6.83, 3.1], [2.37, 2.63, 1.45], [8.56, 8.65, 5.09], [7.23, 1.96, 7.87], [4.18, 8.79, 3.4], [4.35, 4.49, 10.65], [4.59, 7.33, 1.14], [0.2, 5.9, 8.54], [6.89, 7.98, 10.45], [7.19, 2.58, 4.74], [1.86, 0.89, 10.03], [6.9, 10.73, 0.69], [0.62, 2.69, 3.88], [8.69, 2.04, 10.54], [6.99, 8.63, 2.53], [3.82, 0.11, 1.37], [7.75, 9.98, 8.66], [2.96, 5.16, 8.0], [4.72, 7.8, 8.38]]}}, "density": {"method": "The volume that VASP's r²SCAN+rVV10 gave after the learned potential's quench.", "known_error": "It was 4% from the measured density (root mean square) in 45 oxide glasses and dense films.", "g_per_cm3": 2.47}, "thermal_conductivity": {"method": "Calculated by the harmonic theory of Allen and Feldman, in r²SCAN+rVV10 without spin, by our plane-wave PAW DFT code. That relaxed the cell's atoms again at its volume, to 0.003 eV/Å, and found its force constants by perturbation theory, at 500 eV and Γ. They were interpolated to 4×4×4 wavevectors, with the long-ranged forces of the Born charges. A mode's diffusivity sums its couplings to the others by the heat flux, and we gave that sum's delta function a Gaussian's standard deviation of 1.6 meV, which is four spacings of the lower half of the modes. The modes have Bose–Einstein statistics, and the structure is frozen at every temperature. Anharmonicity, the long free paths of sound waves, any electrons' heat and a film's interfaces are left out.", "known_error": "It usually reads low, and it failed its check on films. For about 55 bulk oxide glasses at room temperature, it gave a median 0.8 of the measured value, and 0.65 to 1.1 for eight in ten. About a quarter of those were measured as diffusivities, which we multiplied by our own heat capacities. For 19 oxide and nitride films the median was 0.8 too, but that range was 0.5 to 1.6, and it predicted the changes between one laboratory's films no better than assuming none. In–Zn and In–Ga–Zn oxides read 0.45 to 0.75, and no oxide of Hf or Zr could be checked. Other temperatures are nearly unchecked, and the cold values can be much lower still, as Si₃N₄'s was at 100 K.", "at_300_k_w_per_m_k": 0.822, "along_x_y_and_z_at_300_k_w_per_m_k": [0.841, 0.786, 0.839], "by_temperature_w_per_m_k": {"100 K": 0.38, "150 K": 0.547, "200 K": 0.666, "250 K": 0.755, "300 K": 0.822, "400 K": 0.915, "500 K": 0.974, "600 K": 1.01}}, "dielectric_response": {"method": "Perturbation theory in r²SCAN+rVV10 by our DFT code, on a shifted 2×2×2 mesh, with the ions' part from the harmonic modes at Γ. One soft mode can dominate that part in a cell.", "known_error": "These weren't themselves checked against measurements. In 356 oxide cells both constants were a median 2% above those of a method in VASP, whose static constant erred by about 25% against measured oxides. That one was 1.6 to 1.8 times too high for five of nine films with much La or Zr, and only 0.4 to 0.6 of the four highest measured constants, those of Nb₂O₅, SrTa₂O₆, LaLuO₃ and a bismuth borate.", "electronic_dielectric_constant": 2.61, "static_dielectric_constant": 6.07, "mean_born_charges_e": {"B": 2.26, "Ca": 2.37, "N": -2.04, "O": -1.72, "Si": 3.19}}, "run_times": ["r²SCAN+rVV10 relaxation, perturbation theory with a field and Allen–Feldman sums in our DFT code (99 atoms): 382 s on 16 vCPUs (AMD EPYC)."]}